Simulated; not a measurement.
{"formula": "Ni7InP2", "space_group": "I4/mmm", "property": "Bader charges", "method": {"name": "r²SCAN, with Bader's analysis of the density", "program": "our DFT code", "known_error": "In our tests on over 100 crystals, our DFT code's and VASP's mean charges of an element differed by 0.01 e in the median, and by about 0.3 e at most, in perchlorates, where our DFT code's match a calculation with all the electrons."}, "notes": ["Sites are numbered by element in the order of the structure's list, and are given only where an element's atoms differ by 0.05 e or more.", "A Bader charge is not an oxidation state: in a salt it's usually smaller, and in an alloy it also counts how the atoms share the space.", "Our own script averages the atoms' charges, and gives any maximum of the density on a bond between two like atoms of a non-metal or metalloid to those atoms.", "Electrons between the atoms, as in an electride, count as an atom's unless the density has a maximum there."], "structure": {"cell": {"a": 3.661, "c": 17.936}, "sites": [["Ni", "2a", 0, 0, 0], ["Ni", "4d", 0, 0.5, 0.25], ["Ni", "8g", 0, 0.5, 0.1069], ["In", "2b", 0, 0, 0.5], ["P", "4e", 0, 0, 0.1746]], "relaxed_in": "r²SCAN", "starting_structure": "a calculated one from the Alexandria database"}, "values": {"mean_charges_e": {"Ni": 0.03, "In": 0.52, "P": -0.37}, "charges_of_unlike_sites_e": {"Ni1": -0.17, "Ni2": 0.23, "Ni3": -0.01}, "mean_basin_volumes_Å3": {"Ni": 11.4, "In": 14.4, "P": 13.0}}, "ground_state": {"method": "r²SCAN", "program": "our DFT code", "energy_above_hull_meV_per_atom": 20, "magnetic_order": "none"}, "run_times": {"this_property": ["Our DFT code, r²SCAN single point with Bader charges (10 atoms, 800 k-points): 45 s on 4 vCPUs (AMD EPYC)."]}}